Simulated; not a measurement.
{"formula": "BiZnCrO5", "space_group": "P2_1/c", "property": "electric field gradients and quadrupole couplings", "method": {"name": "r²SCAN+U (U = 1 eV on Cr)", "program": "dft", "known_error": "In our tests on 74 crystals, none a known magnet or with a U, 83 quadrupole couplings lay typically 10% from the measured ones, but small ones can be far off, and in four salts with nearly degenerate d orbitals Fe's Mössbauer splittings were mostly 1.6 to 3 times too large."}, "notes": ["The gradients are for atoms at rest. Vzz is the tensor's principal value of largest size. A coupling is the size of eQVzz/h, for the isotope's tabulated quadrupole moment Q (Stone, IAEA, INDC(NDS)-0833, 2021, and for Bi arXiv:2503.19488). A site's number counts its element's sites in the structure's order. The gradients are calculated with harder PAW data than usual, which can change the gradients at elements other than Bi by about a tenth.", "Spin–orbit coupling is left out, which can move the gradients at and beside Bi. In our tests it moved some heavy elements' by next to nothing, and Bi's in Bi₂Se₃ by over half.", "The gradients are those of the magnetic state, whose order, uneven filling of the orbitals or slight distortion can give a site a gradient or an asymmetry that the structure's symmetry forbids. Where it makes a site's atoms differ, the largest is given. An NQR line leaves out the hyperfine field of that order, which would split it.", "The remaining notes are on the crystal's structure and ground state.", "r²SCAN+U can choose the wrong magnetic order, or give one to a crystal that really has none."], "caution": "Some of these results are doubtful; see the notes after them.", "structure": {"cell": {"a": 5.273, "b": 11.558, "c": 7.919, "beta": 113.86}, "sites": [["Bi", "4e", 0.0685, 0.1045, 0.1731], ["Zn", "4e", 0.4412, 0.0821, 0.8275], ["Cr", "4e", 0.194, 0.6458, 0.9734], ["O", "4e", 0.1516, 0.179, 0.6417], ["O", "4e", 0.2457, 0.5771, 0.1716], ["O", "4e", 0.2369, 0.026, 0.9842], ["O", "4e", 0.3025, 0.7101, 0.5109], ["O", "4e", 0.3097, 0.5782, 0.8329]], "relaxed_in": "r²SCAN+U (U = 1 eV on Cr)", "starting_structure": "a calculated one from the Alexandria database"}, "values": {"sites": {"Bi": {"Vzz_1e21_V_per_m2": -46.3, "asymmetry": 0.42, "Vzz_axis": "at 24° to its shortest bond (to O)", "isotope": "209Bi", "quadrupole_coupling_size_MHz": 472, "highest_NQR_line_MHz": 77.6}, "Zn": {"Vzz_1e21_V_per_m2": 4.26, "asymmetry": 0.86, "isotope": "67Zn", "quadrupole_coupling_size_MHz": 12.6, "highest_NQR_line_MHz": 3.4}, "Cr": {"Vzz_1e21_V_per_m2": -8.67, "asymmetry": 0.19, "isotope": "53Cr", "quadrupole_coupling_size_MHz": 31.5, "highest_NQR_line_MHz": 15.8}, "O1": {"Vzz_1e21_V_per_m2": 4.51, "asymmetry": 0.4, "isotope": "17O", "quadrupole_coupling_size_MHz": 2.79, "highest_NQR_line_MHz": 0.814}, "O2": {"Vzz_1e21_V_per_m2": -3.43, "asymmetry": 0.72, "isotope": "17O", "quadrupole_coupling_size_MHz": 2.13, "highest_NQR_line_MHz": 0.589}, "O3": {"Vzz_1e21_V_per_m2": 3.4, "asymmetry": 0.8, "isotope": "17O", "quadrupole_coupling_size_MHz": 2.1, "highest_NQR_line_MHz": 0.575}, "O4": {"Vzz_1e21_V_per_m2": 4.4, "asymmetry": 0.97, "isotope": "17O", "quadrupole_coupling_size_MHz": 2.73, "highest_NQR_line_MHz": 0.724}, "O5": {"Vzz_1e21_V_per_m2": -5.7, "asymmetry": 0.2, "isotope": "17O", "quadrupole_coupling_size_MHz": 3.53, "highest_NQR_line_MHz": 1.05}}}, "ground_state": {"method": "r²SCAN+U", "program": "dft", "energy_above_hull_meV_per_atom": 80, "magnetic_order": "ferromagnetic"}, "notes_on_the_results": {"notes": ["By Löwdin's projections, Bi's p orbital along the axis of Vzz holds 0.63 electrons, and the two across it 0.51 each on average. These counts move charge from anions to cations, so they compare only between sites with like neighbours, and to about 0.03 electron. In our tests an imbalance of under 0.2 electron followed the gradient poorly.", "Where the asymmetry is near 1, Vzz's sign and axis say little.", "The remaining notes are on the crystal's structure and ground state.", "The electrons with a U may settle in several states, and this is the lowest that a search found in this cell.", "The ground state's band edges weren't searched for again with spin–orbit coupling, so its gap with that may be too wide.", "In our tests on oxides of tetravalent or pentavalent Cr, so narrow a gap in r²SCAN with a U was typically a quarter of HSE06's. So it may be several times too narrow, though the only one that we could set against measurement was too wide."]}, "run_times": {"this_property": ["r²SCAN+U single point with electric field gradients (32 atoms, 96 k-points, spin-polarised, 800 eV cutoff): 3.0 min on 16 vCPUs (AMD EPYC).", "r²SCAN+U single point (32 atoms, 96 k-points, spin-polarised): 92 s on 16 vCPUs (AMD EPYC).", "Together these used 72 vCPU-minutes."]}}